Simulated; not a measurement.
{"subject": "A step of wet etching: the Si–Si bond of Si(SiH₃)F₂–SiH₃, attacked in water by HOCl, as an oxidant, with 3 further water molecules", "context": "The cluster is a free molecule that stands for one site of silicon, with no lattice to hold it. The etchant is met in hypochlorite baths. Clusters and etchants are crossed systematically, so this needn't be a workable etch, and one step's rate isn't a film's etch rate.", "cluster_smiles": "F[Si:1](F)([SiH3])[SiH3:2]", "etchant_smiles": "[OH:3][Cl:4]", "numbered_atoms": "1 is the centre, 2 leaves it, and 3 or an atom like it attacks, and parts from 4. Protons on N, O, S and halogens are free to move, so the names are of the starting forms.", "total_charge": 0, "method": {"search": "A learned potential (OrbMol-v2), with a correction for the solvent that we fitted to DFT, searched at random for the complexes, intermediates and saddles, with protons passing directly or by way of the other molecules. It kept only paths on which the named etchant breaks the named bond, though a water may bind the centre too, and which leave the cluster's other bonds whole. So an attack by another of the molecules, on another bond or on a capping group may be faster. Most of that search ran on a quicker network that we taught to copy the potential, which then refined the lowest. All structures are closed shells, so no path by way of radicals, or of the solid's own electrons and holes, was searched.", "structures_and_vibrations": "B3LYP-D4 in PySCF, in a C-PCM continuum of water with SMD's radii (but at least 2 Å for metals), then converged the lowest candidates, followed each saddle downhill to both its ends by relaxations in short steps, and gave the vibrations, by differences of its forces. Its basis is def2-SVP on H to F, and def2-TZVP on heavier atoms without the main groups' f functions, with diffuse functions on N, chalcogens and halogens. Every structure, vibration and energy here is from DFT or beyond. ", "energies": "Final energies are single points by PySCF, in the def2-TZVPD basis with density fitting, in SMD's continuum of water at 25 °C, with SMD18's radii for Br and I and at least 2 Å for each metal. Elements past Kr have def2's scalar-relativistic core potentials, and there is no other relativity, no spin–orbit coupling and no counterpoise correction. The second continuum is C-PCM, with 1.2 times the van der Waals radii (1.32 Å for H, and at least 2.4 Å for metals) and no surface tensions. The values in a vacuum are on the same structures. There most ions with two or more negative charges don't bind their last electrons, which only the basis holds in. CCSD(T) is a composite estimate of its basis limit in a vacuum, with ωB97M-V's solvation energy added: Hartree–Fock in quadruple zeta, MP2's correlation extrapolated from triple and quadruple zeta (both by PySCF), and Psi4's DLPNO-CCSD(T) less its local MP2 in triple zeta, with its normal cut-offs, but for a tight one on pairs and looser ones on triples. The bases are jun-cc-pV(n+d)Z for H, B to F and Al to Cl, cc-pwCVnZ for the d block, and aug-cc-pwCVnZ less its highest diffuse shell for the heavier p block, with core potentials from Cu on. The d block's outer cores and the heavier p block's d shells are correlated, and other cores are frozen. On 14 small reactions of ours, the local approximation was 0.014 eV (0.6% of their mean size) from canonical CCSD(T) on average, and at most 0.04 eV (3%), and bound every complex a little too weakly.", "charges_and_bond_orders": "Charges, Wiberg's bond orders (both in intrinsic atomic orbitals) and frontier levels are ωB97M-V's in SMD. Atoms are numbered by their lines in that point's own structure, and angles are in degrees.", "free_energies": "A free energy adds to each method's energy the zero-point and thermal terms of a rigid rotor and harmonic oscillator, with Grimme's free-rotor entropy for soft modes, at 1 mol/L. Each state is the lowest arrangement that was found for it, with no symmetry number or entropy of conformers, so values are for one bond. Changes of conformer and of hydrogen bonds, the moves of protons away from an intermediate's centre or within the reactants' and products' complexes, and a metal's uptake of water are all taken to be fast.", "barriers_and_rates": "The barrier is the largest rise in free energy along the path, from the separate reactants, their complex, or any intermediate that is reached before that rise's top. B3LYP-D4, with estimated thermal terms, judges which minima off the path are so reached. But where such a minimum seemed deep enough to raise the barrier, and its way in lay within about 30 kJ/mol of that top, ωB97M-V at 25 °C settles it for all methods. Every method's barrier is along the path that is lowest by ωB97M-V, which needn't be its own lowest. Rates are Eyring's, with no tunnelling or recrossing. The continuum is that of pure water at 25 °C at every temperature, which is a rough stand-in for a hot or concentrated bath, and its own entropy is counted in the energy. Bringing molecules together costs a gas's entropy here, so a barrier from the separate reactants probably grows too fast with temperature, by roughly 15 kJ/mol in 100 K, and these rates give no reliable activation energy."}, "known_errors": "These calculations missed their check against measurements, in every method. On 31 measured rates of molecules in water, ωB97M-V's barriers are 13 kJ/mol (17%) off on average, which is over a hundredfold in rate. It orders 49 of 53 clearly different pairs of molecules' rates rightly, but its differences are about as far off as the measured ones are large. Against 19 etch rates of Si, Ge and their compounds, each taken as one site's barrier, it's 27 kJ/mol (30%) off, and orders only 16 of 21 clear pairs rightly, so it doesn't predict selectivities. Its 22 activation energies are 30 kJ/mol (51%) too low on average. No molecule tested an oxidation, fluoride's attack on Si, or any bond of Si or Ge but Si–O, and nothing tested HfO₂, ZrO₂, a low-k film or any III–V compound but AlN. For Si–Si and Si–H bonds, ωB97M-V's barriers are 4 kJ/mol (5%) off on average against five etch rates of silicon, in baths with no oxidant. The products' complex is the lowest oxidised form that was found, which may lie further steps beyond the last saddle. The search sought only the transfer of the oxidant's O, and not of its Cl, which may be much faster. In our own tests, three new searches in place of the one, with an earlier and less thorough way of following them up, moved 102 barriers by 4 kJ/mol (6%) on average, 13 of them by over 10, and by at most 26. Converging and vibrating the structures again in a triple-zeta basis on every atom moved 21 smaller cases' barriers by 1.2 kJ/mol (1.4%) on average, and by at most 4. The forces leave out the grid's response. Adding it, on a finer grid, moved 34 structures' free energies by 0.3 kJ/mol on average (0.4% of a typical barrier), and by at most 3.", "separate_reactants": {"about": "The zero of every level is the cluster alone at 1 mol/L, and the etchant together with its waters at 1 mol/L, each in the continuum.", "cluster": {"centre": "Si2", "centre's_charge": 1.17, "centre's_neighbours": [{"atoms": "Si2–Si5", "group": "SiH₃, which leaves", "length_ang": 2.356, "bond_order": 0.94, "charge": 0.35}, {"atoms": "Si2–F1", "group": "F", "length_ang": 1.63, "bond_order": 0.62, "charge": -0.58, "hydrogen_bonds_accepted": 0, "angle_from_the_leaving_atom": 108}, {"atoms": "Si2–F3", "group": "F", "length_ang": 1.63, "bond_order": 0.62, "charge": -0.58, "hydrogen_bonds_accepted": 0, "angle_from_the_leaving_atom": 108}, {"atoms": "Si2–Si4", "group": "SiH₃", "length_ang": 2.356, "bond_order": 0.94, "charge": 0.35, "angle_from_the_leaving_atom": 120}], "highest_filled_eV": -9.652, "lowest_empty_eV": 0.825}, "etchant_with_its_waters": {"molecules": "HOCl + 3 H₂O", "highest_filled_eV": -10.397}}, "mechanism": "oxidation in several steps", "lowest_path_found": [{"point": "the reactants' complex", "molecules": "Si₃H₆F₂ + HOCl + 3 H₂O", "free_energy_at_25_C_kJ_per_mol": {"ωB97M-V": 19.6, "PBE0-D3(BJ)": 27.9, "r²SCAN-D4": 24.2, "LC-ωPBE-D3(BJ)": 21.5, "CCSD(T)": 26.2, "ωB97M-V in C-PCM": 20.7}, "energy_without_thermal_terms_by_ωB97M-V_kJ_per_mol": -33.8, "centre": "Si2", "centre's_charge": 1.15, "centre's_neighbours": [{"atoms": "Si2–Si5", "group": "SiH₃, which leaves", "length_ang": 2.35, "bond_order": 0.94, "charge": 0.35}, {"atoms": "Si2–F1", "group": "F", "length_ang": 1.639, "bond_order": 0.6, "charge": -0.6, "hydrogen_bonds_accepted": 0, "angle_from_the_leaving_atom": 107}, {"atoms": "Si2–F3", "group": "F", "length_ang": 1.641, "bond_order": 0.6, "charge": -0.6, "hydrogen_bonds_accepted": 0, "angle_from_the_leaving_atom": 107}, {"atoms": "Si2–Si4", "group": "SiH₃", "length_ang": 2.353, "bond_order": 0.94, "charge": 0.35, "angle_from_the_leaving_atom": 126}]}, {"point": "saddle 1", "what": "Between the two ends of its descents, Si2–O6 forms and H20 moves from O6 to O8.", "unstable_mode_per_cm": "436i", "that_mode_mostly_changes": ["O8–H20", "O6–H20"], "free_energy_at_25_C_kJ_per_mol": {"ωB97M-V": 28.3, "PBE0-D3(BJ)": 29.4, "r²SCAN-D4": 23.9, "LC-ωPBE-D3(BJ)": 27.5, "CCSD(T)": 38.7, "ωB97M-V in C-PCM": 35.9}, "energy_without_thermal_terms_by_ωB97M-V_kJ_per_mol": -16.4, "note": "By ωB97M-V, with the thermal terms, it lies under a neighbouring minimum, and so is no barrier from that side.", "centre": "Si2", "centre's_charge": 1.12, "centre's_neighbours": [{"atoms": "Si2–Si5", "group": "SiH₃, which leaves", "length_ang": 2.354, "bond_order": 0.94, "charge": 0.34}, {"atoms": "Si2–F1", "group": "F", "length_ang": 1.649, "bond_order": 0.59, "charge": -0.58, "hydrogen_bonds_accepted": 1, "angle_from_the_leaving_atom": 114}, {"atoms": "Si2–F3", "group": "F", "length_ang": 1.678, "bond_order": 0.54, "charge": -0.62, "hydrogen_bonds_accepted": 0, "angle_from_the_leaving_atom": 96}, {"atoms": "Si2–Si4", "group": "SiH₃", "length_ang": 2.355, "bond_order": 0.94, "charge": 0.36, "angle_from_the_leaving_atom": 128}, {"atoms": "Si2–O6", "group": "OH(Cl)", "length_ang": 2.266, "bond_order": 0.22, "charge": -0.65, "hydrogen_bonds_accepted": 0, "angle_from_the_leaving_atom": 87}], "other_changing_bonds": [{"atoms": "O6–H20", "length_ang": 1.196, "bond_order": 0.44}, {"atoms": "O8–H20", "length_ang": 1.222, "bond_order": 0.41}]}, {"point": "intermediate 1", "what": "an adduct", "molecules": "Si₃H₆OClF₂⁻ + H₃O⁺ + 2 H₂O", "free_energy_at_25_C_kJ_per_mol": {"ωB97M-V": 33.5, "PBE0-D3(BJ)": 32.3, "r²SCAN-D4": 22.3, "LC-ωPBE-D3(BJ)": 36.5, "CCSD(T)": 43.1, "ωB97M-V in C-PCM": 47.1}, "energy_without_thermal_terms_by_ωB97M-V_kJ_per_mol": -25.2, "centre": "Si2", "centre's_charge": 1.16, "centre's_neighbours": [{"atoms": "Si2–Si5", "group": "SiH₃, which leaves", "length_ang": 2.37, "bond_order": 0.88, "charge": 0.32}, {"atoms": "Si2–F1", "group": "F", "length_ang": 1.729, "bond_order": 0.47, "charge": -0.65, "hydrogen_bonds_accepted": 0, "angle_from_the_leaving_atom": 88}, {"atoms": "Si2–F3", "group": "F", "length_ang": 1.673, "bond_order": 0.56, "charge": -0.58, "hydrogen_bonds_accepted": 1, "angle_from_the_leaving_atom": 121}, {"atoms": "Si2–Si4", "group": "SiH₃", "length_ang": 2.357, "bond_order": 0.92, "charge": 0.32, "angle_from_the_leaving_atom": 125}, {"atoms": "Si2–O6", "group": "O(Cl)", "length_ang": 1.865, "bond_order": 0.46, "charge": -0.7, "hydrogen_bonds_accepted": 1, "angle_from_the_leaving_atom": 85}]}, {"point": "saddle 2", "what": "Between the two ends of its descents, Si5–O6 forms, Si2–Si5 breaks and O6–Cl7 breaks.", "unstable_mode_per_cm": "333i", "that_mode_mostly_changes": ["O6–Cl7", "Si5–O6"], "free_energy_at_25_C_kJ_per_mol": {"ωB97M-V": 63.3, "PBE0-D3(BJ)": 48.4, "r²SCAN-D4": 20.3, "LC-ωPBE-D3(BJ)": 80.7, "CCSD(T)": 68.0, "ωB97M-V in C-PCM": 77.6}, "energy_without_thermal_terms_by_ωB97M-V_kJ_per_mol": 5.1, "centre": "Si2", "centre's_charge": 1.24, "centre's_neighbours": [{"atoms": "Si2–Si5", "group": "SiH₃, which leaves", "length_ang": 2.438, "bond_order": 0.72, "charge": 0.34}, {"atoms": "Si2–F1", "group": "F", "length_ang": 1.709, "bond_order": 0.48, "charge": -0.63, "hydrogen_bonds_accepted": 0, "angle_from_the_leaving_atom": 86}, {"atoms": "Si2–F3", "group": "F", "length_ang": 1.674, "bond_order": 0.55, "charge": -0.58, "hydrogen_bonds_accepted": 1, "angle_from_the_leaving_atom": 128}, {"atoms": "Si2–Si4", "group": "SiH₃", "length_ang": 2.351, "bond_order": 0.92, "charge": 0.31, "angle_from_the_leaving_atom": 121}, {"atoms": "Si2–O6", "group": "O(Cl)", "length_ang": 1.749, "bond_order": 0.59, "charge": -0.68, "hydrogen_bonds_accepted": 1, "angle_from_the_leaving_atom": 75}], "other_changing_bonds": [{"atoms": "Si5–O6", "length_ang": 2.611, "bond_order": 0.13}, {"atoms": "O6–Cl7", "length_ang": 1.896, "bond_order": 0.78}]}, {"point": "the products' complex", "molecules": "Si₃H₆OF₂ + Cl⁻ + H₃O⁺ + 2 H₂O", "free_energy_at_25_C_kJ_per_mol": {"ωB97M-V": -465.0, "PBE0-D3(BJ)": -443.4, "r²SCAN-D4": -462.5, "LC-ωPBE-D3(BJ)": -456.8, "CCSD(T)": -458.4, "ωB97M-V in C-PCM": -456.4}, "energy_without_thermal_terms_by_ωB97M-V_kJ_per_mol": -531.2, "centre": "Si2", "centre's_charge": 1.61, "centre's_neighbours": [{"atoms": "Si2–Si5", "group": "SiH₃(O), which leaves", "length_ang": 3.174, "bond_order": 0, "charge": 1.03}, {"atoms": "Si2–F1", "group": "F", "length_ang": 1.625, "bond_order": 0.61, "charge": -0.59, "hydrogen_bonds_accepted": 0}, {"atoms": "Si2–F3", "group": "F", "length_ang": 1.614, "bond_order": 0.62, "charge": -0.58, "hydrogen_bonds_accepted": 0}, {"atoms": "Si2–Si4", "group": "SiH₃", "length_ang": 2.335, "bond_order": 0.92, "charge": 0.34}, {"atoms": "Si2–O6", "group": "O(Si)", "length_ang": 1.609, "bond_order": 0.77, "charge": -1.01, "hydrogen_bonds_accepted": 0}]}], "barrier": {"at_25_C_kJ_per_mol": {"ωB97M-V": 63.3, "PBE0-D3(BJ)": 48.4, "r²SCAN-D4": 24.2, "LC-ωPBE-D3(BJ)": 80.7, "CCSD(T)": 68.0, "ωB97M-V in C-PCM": 77.6}, "range_over_the_methods_kJ_per_mol": 56.5, "that_range_as_percent_of_ωB97M-V's_barrier": 89, "by_ωB97M-V_it_runs": "from the separate reactants to saddle 2", "its_parts_by_ωB97M-V_kJ_per_mol": {"energy_in_a_vacuum": 65.5, "the_continuum": -60.4, "zero_point_energy": 3.6, "thermal_enthalpy": -1.2, "minus_T_times_entropy": 55.8}, "the_same_rise_by_the_structures'_B3LYP-D4_kJ_per_mol": 41.8}, "rates": [{"celsius": 25, "barrier_by_ωB97M-V_kJ_per_mol": 63.3, "log10_of_the_rate_per_second_with_1_mol_per_L_of_etchant": {"ωB97M-V": 1.7, "PBE0-D3(BJ)": 4.3, "r²SCAN-D4": 8.5, "LC-ωPBE-D3(BJ)": -1.3, "CCSD(T)": 0.9, "ωB97M-V in C-PCM": -0.8}, "log10_of_the_dilute_rate_constant_from_the_separate_reactants_by_ωB97M-V_L_per_mol_s": 1.7}, {"celsius": 80, "barrier_by_ωB97M-V_kJ_per_mol": 73.9, "log10_of_the_rate_per_second_with_1_mol_per_L_of_etchant": {"ωB97M-V": 1.9, "PBE0-D3(BJ)": 4.1, "r²SCAN-D4": 7.9, "LC-ωPBE-D3(BJ)": -0.6, "CCSD(T)": 1.2, "ωB97M-V in C-PCM": -0.2}}], "net_reaction": {"about": "That bond's reaction with the neutral reagent, between separate molecules in the continuum with no explicit water, each at 1 mol/L but for water, which is pure. The path's own products may differ from these, as by taking up water. Against eight measured equilibria, ωB97M-V's net reactions are 28 kJ/mol (109%) too favourable for the four in which HF replaces a borate's OH, and 6 (47%) off on average for the rest.", "smiles": "F[Si](F)([SiH3])[SiH3] + OCl >> Cl + F[Si](F)([SiH3])O[SiH3]", "free_energy_at_25_C_kJ_per_mol": {"ωB97M-V": -464.9, "PBE0-D3(BJ)": -440.1, "r²SCAN-D4": -457.3, "LC-ωPBE-D3(BJ)": -458.1, "CCSD(T)": -470.2, "ωB97M-V in C-PCM": -470.3}, "energy_without_thermal_terms_by_ωB97M-V_kJ_per_mol": -470.5}, "starts_in_the_search": 9118, "series": ["Si–SiH₃, with F or SiH₃ on the centre, in which what changes is the number of SiH₃ groups on the centre", "Si(SiH₃)–SiH₃, with H or F on the centre, in which what changes is the number of F groups on the centre", "Si(SiH₃)–SiH₃, with OH or F on the centre, in which what changes is the number of F groups on the centre", "MF₂ with two M′H₃ groups, one of which leaves, in which what changes is the elements M and M′", "Si(SiH₃)F₂–SiH₃ with each etchant"], "structures_ang": {"the separate cluster": ["F 0.910 0.989 1.767", "Si 0.670 0.075 0.439", "F 2.112 -0.649 0.212", "Si 0.292 1.518 -1.384", "Si -0.909 -1.588 0.980", "H 1.452 2.432 -1.536", "H -0.944 2.298 -1.127", "H 0.124 0.700 -2.611", "H -2.196 -0.929 1.316", "H -0.420 -2.374 2.141", "H -1.090 -2.474 -0.197"], "the reactants' complex": ["F 0.055 -3.270 -0.432", "Si -0.679 -1.806 -0.476", "F -2.187 -2.255 -0.947", "Si 0.262 -0.620 -2.276", "Si -0.859 -1.052 1.743", "O 1.932 -1.048 0.234", "Cl 2.958 -1.955 1.245", "O 2.277 1.432 0.827", "O -2.035 0.901 -0.561", "O 0.021 2.694 0.010", "H 0.903 0.638 -1.833", "H -0.806 -0.294 -3.259", "H 1.274 -1.477 -2.946", "H -0.302 0.308 1.910", "H -2.294 -1.033 2.138", "H -0.138 -1.991 2.641", "H 2.091 -0.070 0.497", "H 2.348 1.565 1.785", "H 1.440 1.899 0.559", "H -2.445 1.065 -1.425", "H -2.771 0.979 0.067", "H -0.726 2.077 -0.173", "H -0.321 3.314 0.672"], "saddle 1": ["F -1.548 -1.471 -0.525", "Si -1.741 0.166 -0.500", "F -2.739 0.237 -1.847", "Si -3.321 0.937 1.067", "Si 0.050 1.347 -1.469", "O -0.412 -0.145 1.309", "Cl -0.002 1.306 2.094", "O 1.594 -1.454 0.982", "O 3.716 0.147 0.727", "O 0.961 -2.613 -1.338", "H -4.671 0.531 0.588", "H -3.113 0.396 2.431", "H -3.283 2.422 1.122", "H -0.299 2.791 -1.529", "H 1.345 1.193 -0.767", "H 0.199 0.854 -2.866", "H 4.028 0.478 1.585", "H 1.457 -1.903 0.098", "H 2.394 -0.861 0.884", "H 0.597 -0.769 1.156", "H 3.438 0.943 0.244", "H 1.329 -2.167 -2.117", "H 0.020 -2.365 -1.330"], "intermediate 1": ["F -1.071 2.116 -1.797", "Si 0.174 1.222 -0.996", "F -0.206 2.003 0.434", "Si 1.867 2.264 -2.261", "Si -0.957 -0.766 -1.619", "O 1.317 0.090 -0.051", "Cl 2.690 0.797 0.745", "O -1.303 0.674 2.629", "O -0.952 -3.381 1.401", "O 0.289 -1.206 1.972", "H 1.352 2.549 -3.629", "H 3.097 1.442 -2.407", "H 2.258 3.572 -1.662", "H -0.307 -2.051 -1.254", "H -1.112 -0.744 -3.100", "H -2.323 -0.759 -1.024", "H 0.693 -0.796 1.137", "H -1.105 1.092 3.482", "H -1.020 1.318 1.949", "H -0.876 -3.575 0.451", "H -1.907 -3.298 1.560", "H -0.219 -2.061 1.722", "H -0.380 -0.501 2.317"], "saddle 2": ["F 1.165 -1.961 -0.702", "Si 0.240 -0.599 -1.161", "F 1.486 0.407 -0.672", "Si 0.308 -0.932 -3.487", "Si -1.524 -1.571 0.214", "O -0.974 0.653 -1.040", "Cl -0.770 2.240 -2.058", "O -1.342 1.865 1.426", "O 0.187 0.694 3.034", "O 2.415 0.384 1.908", "H 1.341 -0.069 -4.125", "H -1.003 -0.611 -4.112", "H 0.640 -2.344 -3.820", "H -2.811 -0.862 0.405", "H -0.939 -1.840 1.557", "H -1.814 -2.877 -0.442", "H -1.211 1.506 0.515", "H -1.132 2.811 1.375", "H -0.454 1.188 2.358", "H 1.122 0.563 2.577", "H 2.234 0.427 0.945", "H -0.186 -0.189 3.208", "H 3.021 1.118 2.096"], "the products' complex": ["F 1.551 -2.644 -1.381", "Si 0.583 -1.392 -1.013", "F 1.400 -0.713 0.202", "Si 0.423 -0.032 -2.905", "Si -2.387 -2.099 -0.144", "O -0.758 -2.068 -0.437", "Cl -1.347 1.270 -0.322", "O 1.584 1.612 2.560", "O 1.374 2.610 0.268", "O -0.647 0.465 2.579", "H -0.983 0.052 -3.356", "H 1.228 -0.677 -3.979", "H 0.991 1.308 -2.635", "H -2.679 -1.452 1.152", "H -2.770 -3.529 -0.077", "H -3.122 -1.442 -1.245", "H 2.316 0.971 2.606", "H 1.582 2.036 1.594", "H 2.028 2.275 -0.367", "H 0.506 2.223 -0.021", "H 0.677 1.076 2.628", "H -0.589 -0.503 2.638", "H -0.960 0.654 1.655"]}, "run_times": ["search by a learned potential (OrbMol-v2) plus a model of solvation, 4 runs (11 to 23 atoms): 17 to 990 s each on 16 vCPUs (AMD EPYC, Intel Xeon).", "convergence of saddles, with the descents to their ends, by B3LYP-D4 in C-PCM water, in PySCF, 2 runs (23 atoms): 744 to 826 s each on 8 vCPUs (AMD EPYC).", "relaxation of the lowest candidates by B3LYP-D4 in C-PCM water, in PySCF, 3 runs (23 atoms): 355 to 515 s each on 8 vCPUs (AMD EPYC, Intel Xeon).", "vibrations by B3LYP-D4 in C-PCM water, in PySCF, 5 runs (23 atoms): 570 to 1,084 s each on 16 vCPUs (AMD EPYC, Intel Xeon).", "relaxation of the lowest candidates by B3LYP-D4 in C-PCM water, in PySCF, 5 runs (2 to 12 atoms): 16 to 227 s each on 4 vCPUs (AMD EPYC).", "vibrations by B3LYP-D4 in C-PCM water, in PySCF, 5 runs (2 to 12 atoms): 7 to 282 s each on 4 vCPUs (AMD EPYC).", "search by a learned potential (OrbMol-v2) plus a model of solvation, 2 runs (2 to 3 atoms): 9 to 51 s each on 4 vCPUs (AMD EPYC).", "def2-TZVPD single points in PySCF, in four functionals in SMD water, and in ωB97M-V also in C-PCM and a vacuum, 10 runs (2 to 23 atoms): 9 to 980 s each on 4 vCPUs (AMD EPYC)."]}